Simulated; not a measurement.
{"formula": "CaGe(BO3)2", "space_group": "R-3", "property": "point defect", "of": {"defect": "O vacancy"}, "method": {"name": "r²SCAN supercell at one k-point, searched from several starting structures in PBEsol, corrected for its size, and set against HSE06's band edges", "program": "VASP 6.6.1, with our DFT code for the band edges and the permittivity, and pydefect 0.10.1 for the correction", "known_error": "Seven anion vacancies' levels were 0.6 eV from measured ones on average; formation energies were 0.5 eV off for Schottky and Frenkel pairs, nearly all in halides, and a like calculation of neutral oxygen vacancies was 0.8 eV off."}, "notes": ["Charges from +2 to −2 were calculated, in a supercell of 110 atoms whose images lie 10.8 Å apart. There, at one mean-value k-point, away from Γ, VASP relaxed ten defect structures with PBEsol, and then, with r²SCAN, the best at each charge that the defect held. A relaxation stops, often at its first step in the second functional, once it is predicted to gain under 4 meV more in the first or 8 meV in the second, and that gain is counted. One that runs out of steps may have up to 50 meV left. The size correction (after Kumagai and Oba) uses a static permittivity of 7.5 to 9.4 by axis.", "The remaining notes are on the crystal's structure and ground state.", "The gap in r²SCAN is typically 20 to 30% too narrow, by our tests."], "values": {"host_band_gap_eV": 6.7, "stable_charges": [2, 0, -1, -2], "transition_levels": [{"charges": "+2/0", "above_valence_band_eV": 3.66, "below_conduction_band_eV": 3.04}, {"charges": "0/-1", "above_valence_band_eV": 5.83, "below_conduction_band_eV": 0.87}, {"charges": "-1/-2", "above_valence_band_eV": 5.95, "below_conduction_band_eV": 0.76}], "formation_energy_with_fermi_level_at_valence_band_top_eV": {"+2": -4.24, "+1": -0.36, "0": 3.08, "-1": 8.91, "-2": 14.86}, "formation_energy_with_fermi_level_in_mid_gap_eV": 2.46, "growth_for_these_energies": {"favours_the_defect": "most", "chemical_potentials_from_elements_at_0_K_eV": {"O": -2.73}, "in_equilibrium_with": ["the phases into which the crystal would decompose, in its place", "elemental Ge", "solid GeO₂ from the Materials Project"]}, "opposite_growth": {"chemical_potentials_from_elements_at_0_K_eV": {"O": -1.1}, "in_equilibrium_with": ["the phases into which the crystal would decompose, in its place", "O₂ gas at 1000 K and 1 bar"], "adds_to_formation_energy_eV": 1.63}, "unpaired_electrons": {"+2": 0, "0": 0, "-1": 1, "-2": 0}, "capture_of_a_carrier": {"charge_before": 0, "captures": "hole", "zero_phonon_line_eV": 3.45, "relaxation_energy_eV": 2.33, "mean_phonon_energy_meV": 59, "huang_rhys_factor": 39.3, "classical_barrier_to_nonradiative_capture_eV": 0.13, "emission_peak_if_radiative_eV": 1.12, "emission_width_at_300_K_eV": 0.97}}, "structure": {"cell": {"a": 4.708, "c": 15.637}, "sites": [["Ca", "3a", 0, 0, 0], ["Ge", "3b", 0, 0, 0.5], ["B", "6c", 0, 0, 0.2335], ["O", "18f", 0.0207, 0.4013, 0.9042]], "relaxed_in": "r²SCAN", "starting_structure": "a calculated one, made by putting other elements into a structure from the Materials Project or the Crystallography Open Database and relaxing it with the learned potential PET-OMat"}, "ground_state": {"method": "r²SCAN", "program": "our DFT code", "energy_above_hull_meV_per_atom": 6, "magnetic_order": "none"}, "notes_on_the_results": {"notes": ["Aligned by the mean electrostatic potential, HSE06's valence-band top lies 0.87 eV below r²SCAN's, and its conduction-band bottom 0.34 eV above r²SCAN's, whose gap is 5.49 eV with the supercell's settings. Unless it is said below, a deep level stays put while those edges move, so its depth changes by that edge's shift.", "The level (+2/0) takes more than one electron at once (negative U), and there the charge +1 lies 0.21 eV higher.", "At a charge of +2, one B atom nearby moves 1.0 Å away from the site, and then has 3 O at 1.33 to 1.47 Å. At a charge of 0, its nearest B (at first 1.38 Å away) moves about 0.2 Å inwards. At a charge of −1, with one unpaired electron and 56% of the atoms' spin on one B and one Ge, its nearest B (at first 1.38 Å away) moves about 0.15 Å inwards. At a charge of −2, its nearest B (at first 1.38 Å away) moves by under 0.05 Å on average.", "These energies put the crystal 6 meV per atom above its competing phases of other formulas, which is within the functional's error, so it is taken as level with them, which narrows the chemical potentials' range or fixes them.", "At a charge of 0 the defect can capture a hole from the valence-band top, which frees 3.45 eV. The atoms then move, by 6.0 amu^½ Å in mass-weighted distance, and give 2.33 eV to phonons, so the emission peaks at 1.12 eV. Of that relaxation, 0.40 eV is the correction for the cell's size, mostly for the ions' polarisation beyond it. The motion and its forces are only those within the cell. By the forces that set off that motion, the phonons' mean energy is 59 meV, and so the Huang–Rhys factor is 39. That makes the band 0.87 eV wide at half its height in the cold, and 0.97 eV at 300 K. The two states' parabolas cross 0.13 eV up, which is the classical barrier to capture without light. Any error in HSE06's gap passes into these energies. This capture is at the level (+1/0), 3.45 eV above the valence-band top and 3.25 eV below the conduction-band bottom. That isn't among the levels above, since the state at a charge of +1 misses being stable by 0.21 eV where it comes nearest. In that state, with one unpaired electron and 45% of the atoms' spin on one Ge, one B atom nearby moves 1.0 Å away from the site, and then has 3 O at 1.33 to 1.47 Å. Stiff modes rule the phonons' mean energy, so the Huang–Rhys factor is a lower bound. The hole is taken from its band's edge, though by this method it first traps itself in this crystal, by 0.85 eV, which would lower the zero-phonon line by as much. In our tests in GaN, this method's emission peaks were 0.15 to 0.9 eV too low.", "O₂ is taken as no richer than at 1000 K and 1 bar, and all else is at 0 K. With the Fermi level less than 2.12 eV above the valence-band top its energy is below zero, so it would form until it had pushed the Fermi level back.", "By this method, the last electron at a charge of −1 and −2 is bound hardly more deeply, if at all, than one that traps itself in the perfect crystal, which gains 0.91 eV with its self-interaction avoided. So it may belong or pass to the host, and those charges may not be stable. The charge −1 is stable by only 0.06 eV, which is within this method's error, so it may not be stable at all. Only the nearest neighbours are listed, so longer bonds may be left out. HSE06 often makes so wide a gap too narrow, by a few tenths of an eV or, in the widest, by over 2 eV, so levels may lie further from one edge or both than is given, and one just inside the true gap may be missed. The edges' error also passes into the formation energies of charged states, and of those with a shallow or localised carrier."]}, "run_times": {"this_property": ["Our DFT code, r²SCAN single point (10 atoms, 100 k-points): 3 s on 4 vCPUs (Intel Xeon 6975P-C).", "Our DFT code, HSE06 single point with band energies (10 atoms, 4×4×4 k-mesh, bands at 1 k-point): 20 s on 16 vCPUs (Intel Xeon).", "Our DFT code, r²SCAN single point with band energies (10 atoms, 196 k-points, bands at 4 k-points): 4 s on 4 vCPUs (AMD EPYC).", "Our DFT code, r²SCAN DFPT Γ-point phonons, permittivity and Born charges with their ground state (10 atoms, 100 k-points, further k-points of its own for the field's response): 17 s on 4 vCPUs (Intel Xeon 6975P-C).", "pydefect, finite-size charge corrections, 14 runs: 1 to 4 s each on 4 vCPUs (AMD EPYC), summing to 33 s.", "Its runs, timed or not, include those on the perfect crystal, and any on an element, but not those behind its hull of competing phases."]}}